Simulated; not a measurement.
{"formula": "BaZnF4", "space_group": "Pnma", "property": "spin–orbit splittings at the band edges", "method": {"name": "r²SCAN with spin–orbit coupling", "program": "dft", "known_error": "In our tests on 11 semiconductors with no atom heavier than tellurium, r²SCAN's split-off energies were typically 5% under the measured ones (in Carrier and Wei, arXiv:cond-mat/0403409), while its gaps are usually too narrow, and its spin splittings have had only one test against measurement (Sakano et al., arXiv:1205.3005)."}, "notes": ["The bands, and so the gap, were made self-consistent with spin–orbit coupling, with no atom moved.", "The crystal has an inversion, which with time reversal keeps every level twofold, so no band's spins are split.", "Coordinates of k are in the reciprocal axes of the conventional cell.", "The remaining notes are on the crystal's structure and ground state.", "The gap of a halide in r²SCAN is typically 25 to 35% too narrow, by our tests."], "caution": "The crystal's structure or ground state is in some doubt; see the notes after the results.", "values": {"r²SCAN_gap_without_the_coupling_eV": 5.34, "r²SCAN_gap_with_the_coupling_eV": 5.33, "valence_top_at": "near k = (0, 0.46, 0)", "conduction_bottom_at": "Γ", "valence_spin_splitting_meV": 0, "valence_spin_splitting_coefficient_α_eV_Å": 0, "conduction_spin_splitting_meV": 0, "conduction_spin_splitting_coefficient_α_eV_Å": 0}, "structure": {"cell": {"a": 5.762, "b": 4.24, "c": 14.495}, "sites": [["Ba", "4c", 0.2506, 0.25, 0.1029], ["Zn", "4c", 0.2178, 0.25, 0.8394], ["F", "4c", -0.0167, 0.25, 0.5732], ["F", "4c", 0.0071, 0.25, 0.9455], ["F", "4c", 0.2867, 0.25, 0.3306], ["F", "4c", 0.3947, 0.25, 0.7246]], "relaxed_in": "r²SCAN", "starting_structure": "a calculated one from the Alexandria database"}, "ground_state": {"method": "r²SCAN", "program": "dft", "energy_above_hull_meV_per_atom": 8, "magnetic_order": "none"}, "notes_on_the_results": {"notes": ["Without the coupling, neither edge is a threefold level that lies clear of the other bands, so no split-off energy is given.", "The remaining notes are on the crystal's structure and ground state.", "The crystal's relaxation moved far from the starting structure.", "Another structure of this formula, a measured one (COD 2104455) in space group Cmc2_1, lies 6 meV per atom below the crystal."]}, "run_times": {"this_property": ["r²SCAN+SOC single point with band energies (24 atoms, 24 k-points, with a search for the band edges over many further k-points): 20 s on 16 vCPUs (AMD EPYC)."]}}